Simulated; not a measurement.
{"formula": "CaGe0.233Sn0.767", "space_group": "Cmcm", "property": "random alloy", "of": {"alloy": "CaGe1-xSnx", "x": 0.767}, "method": {"name": "r²SCAN on a special quasirandom cell of 60 atoms, at 0 K and without the entropy of mixing", "program": "The DFT code, and icet 4.0 for the arrangement", "known_error": "We have no test on such alloys, and in our tests on eight alloys of two metals, the mixing energy missed the measured or fitted one by 17 meV per atom on average, and by 48 in Cu–Au."}, "notes": ["Neither end member was found to have moments, and the cell was calculated without spin.", "The formation energy is relative to fcc Ca, grey Sn and diamond Ge.", "r²SCAN puts grey tin, the reference for Sn, about 0.1 eV per atom too far below white tin, the metal (against the real difference in Mehl et al., arXiv:2010.07168). So a metal's formation energy can be about 0.1 eV too high for each Sn atom, as our fit to measured intermetallics also finds, with a wide scatter. That changes its energy above the hull only where elemental Sn is a competing phase."], "structure": {"cell": {"a": 4.767, "b": 11.36, "c": 4.286}, "sites": [["Ca", "4c", 0, 0.1344, 0.25], [{"Ge": 0.233, "Sn": 0.767}, "4c", 0, 0.4174, 0.25]], "relaxed_in": "r²SCAN", "starting_structure": "one between the relaxed CaGe and CaSn, both begun in the structure of CaGe, which is a calculated one from the Materials Project"}, "values": {"mixing_energy_meV_per_atom": 14.5, "interaction_parameter_eV_per_shared_site": 0.162, "formation_energy_eV_per_atom": -0.737, "density_g_per_cm3": 4.24, "volume_Å3_per_atom": 29.01, "volume_above_vegards_law_percent": 0.3}, "ground_state": {"method": "r²SCAN", "program": "dft", "energy_above_hull_meV_per_atom": 15}, "notes_on_the_results": {"notes": ["The mixing energy takes the end members on the cell's own k-points, and would be 14.5 meV per atom with them on their usual meshes. In our tests on small cells of metals, the k-points left errors of up to 4 meV per atom in the mixing energy.", "The structure is the supercell's average, in CaGe's symmetry, and the atoms lie up to 0.14 Å from its sites. A learned potential took the relaxation's first steps, and DFT finished it."]}, "run_times": {"this_property": ["r²SCAN single point, 3 runs (4 atoms): from 5 s (336 k-points, light settings) to 8 s (90 k-points, spin-polarised) on 4 vCPUs (AMD EPYC), summing to 20 s.", "r²SCAN relaxation (4 atoms, 420 k-points, 5 steps): 13 s on 4 vCPUs (AMD EPYC).", "r²SCAN relaxation (4 atoms, 2,400 k-points, 4 steps): 16 s on 16 vCPUs (AMD EPYC).", "r²SCAN single point with band energies (4 atoms, 448 k-points, bands at 347 k-points): 12 s on 4 vCPUs (AMD EPYC).", "The learned potential PET-MAD, first guess at the structure, which DFT may not use (4 atoms): 9 s on 4 vCPUs (AMD EPYC).", "r²SCAN single point, 3 runs (4 atoms): from 7 s (80 k-points, spin-polarised) to 12 s (256 k-points, spin-polarised, light settings) on 4 vCPUs (AMD EPYC), summing to 28 s.", "r²SCAN single point, 3 runs: from 8 s (4 atoms, 900 k-points) to 2.7 min (60 atoms, 60 k-points) on 16 vCPUs (AMD EPYC), summing to 3.0 min.", "r²SCAN relaxation (4 atoms, 336 k-points, 5 steps): 15 s on 4 vCPUs (AMD EPYC).", "r²SCAN relaxation, 2 runs: 15 s (4 atoms, 1,760 k-points, 5 steps) and 2.6 min (60 atoms, 3×3×3 k-mesh, 4 steps) on 16 vCPUs (AMD EPYC).", "r²SCAN single point with band energies (4 atoms, 420 k-points, bands at 304 k-points): 15 s on 4 vCPUs (AMD EPYC).", "The learned potential PET-MAD, relaxations of the shaken end members, with the choice of their supercell, 2 runs: 29 s (60 atoms) and 58 s (96 atoms) on 4 vCPUs (AMD EPYC).", "HSE06 single point with band energies, 2 runs (4 atoms, bands at 7 k-points): 13 s (189 k-points) and 14 s (162 k-points) on 16 vCPUs (AMD EPYC).", "icet and the learned potential PET-MAD, search for a special quasirandom structure, and its relaxation to start DFT from (60 atoms): 34 s on 4 vCPUs (AMD EPYC).", "Together these used 2.0 vCPU-hours.", "Its runs, timed or not, include those on its pure end members."]}}